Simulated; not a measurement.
{"formula": "SrAg5Sn2", "space_group": "Immm", "property": "relaxed structure and formation energy", "method": {"name": "r²SCAN", "program": "dft", "known_error": "On alloys and other crystals with few anions or none in our tests, it missed measured formation enthalpies by 0.05 eV per atom and volumes by 1.5% on average. Its competing phases and elements may have used any of our builds. Put on one zero, their energies agreed within 0.13 meV per atom in nine of ten, but about one magnetic run in fifty ended in another state."}, "notes": ["A learned potential took the relaxation's first steps, and DFT finished it. No distortion of lower symmetry was looked for, except any that an order of spins or orbitals brings, so the crystal may be unstable against one.", "The values with spin–orbit coupling rest on a further run, with no atom moved. All the others leave it out.", "The hull is built from a list of measured and predicted phases of these elements, in the same method. Most of those were relaxed by a learned potential and then loosely by DFT, which in a few left the potential's cell as it was.", "In our tests the cohesive energies of 22 transition metals missed by 0.4 eV per atom on average, and a compound carries its elements' errors in proportion.", "The states at the Fermi level are averaged over about 0.1 eV.", "A label such as Ag1 counts that element's sites, in the structure's order.", "The formation energy is relative to fcc Sr (ferromagnetic in r²SCAN, unlike the real metal; the moments lower that metal by about 8 meV per Sr atom), fcc Ag and grey Sn.", "Our list of phases has no other structure of this formula, so none was compared.", "r²SCAN puts grey tin, the reference for Sn, about 0.1 eV per atom too far below white tin, the metal (against the real difference in Mehl et al., arXiv:2010.07168). So a metal's formation energy can be about 0.1 eV too high for each Sn atom, as our fit to measured intermetallics also finds, with a wide scatter. That changes its energy above the hull only where elemental Sn is a competing phase."], "structure": {"cell": {"a": 4.45, "b": 7.722, "c": 10.69}, "sites": [["Sr", "2a", 0, 0, 0], ["Ag", "2d", 0.5, 0, 0.5], ["Ag", "8l", 0, 0.1802, 0.366], ["Sn", "4j", 0.5, 0, 0.2439]], "relaxed_in": "r²SCAN", "before_relaxation": {"source": "a calculated one from the Alexandria database", "space_group": "Immm", "cell": {"a": 4.458, "b": 7.767, "c": 10.898}, "sites": [["Sr", "2a", 0, 0, 0], ["Ag", "2d", 0.5, 0, 0.5], ["Ag", "8l", 0, 0.1821, 0.3672], ["Sn", "4j", 0.5, 0, 0.2457]]}}, "values": {"formation_energy_eV_per_atom": -0.152, "energy_above_hull_meV_per_atom": 86, "cohesive_energy_eV_per_atom": 2.99, "band_gap_eV": 0.0, "states_at_fermi_level_per_eV_per_atom": 0.38, "unenhanced_sommerfeld_coefficient_mJ_per_K2_per_mol_of_atoms": 0.89, "density_g_per_cm3": 7.81, "volume_Å3_per_atom": 22.96, "magnetic_order": "none", "formation_energy_with_spin_orbit_eV_per_atom": -0.152, "band_gap_with_spin_orbit_eV": 0.0, "states_at_fermi_level_with_spin_orbit_per_eV_per_atom": 0.38, "dimensions_of_bonding": 3, "is_polar": false, "nearest_neighbours_Å": {"Ag–Sn": 2.73, "Sr–Sn": 3.43}, "neighbours": {"Sr": "4 Sn at 3.43 Å and 10 Ag (8 at 3.62 and 2 at 3.86 Å)", "Ag1": "2 Sn at 2.74 Å, 8 Ag at 2.99 Å and 2 Sr at 3.86 Å", "Ag2": "3 Sn (1 at 2.73 and 2 at 2.93 Å), 6 Ag (4 at 2.78 to 2.99 and 2 at 3.50 Å) and 2 Sr at 3.62 Å", "Sn": "7 Ag (2 at 2.73, 1 at 2.74 and 4 at 2.93 Å) and 2 Sr at 3.43 Å"}, "lowest_mixture_of_other_formulas": [{"formula": "SrAg2Sn2", "space_group": "I4/mmm", "share_of_atoms": 0.625, "formation_energy_eV_per_atom": -0.381, "structure_is_from": "the Materials Project"}, {"formula": "Ag", "share_of_atoms": 0.375}], "energy_above_that_mixture_meV_per_atom": 86}, "notes_on_the_results": {"notes": ["No lower state came from starting with parallel or opposed spins."]}, "run_times": {"relaxation_and_ground_state": ["The learned potential PET-MAD, first guess at the structure, which DFT may not use (8 atoms): 11 s on 4 vCPUs (AMD EPYC).", "r²SCAN single point, 7 runs (8 atoms): from 9 s (45 k-points, spin-polarised) to 25 s (540 k-points) on 4 vCPUs (AMD EPYC), summing to 1.8 min.", "r²SCAN single point, 4 runs (16 atoms, 96 k-points, spin-polarised, light settings): 11 to 18 s each on 16 vCPUs (AMD EPYC), summing to 60 s.", "r²SCAN relaxation (8 atoms, 288 k-points, 5 steps): 11 s on 16 vCPUs (AMD EPYC).", "r²SCAN single point with band energies (8 atoms, 288 k-points, bands at 193 k-points): 9 s on 16 vCPUs (AMD EPYC).", "r²SCAN single point with density of states (8 atoms, 135 k-points, 1,080-point k-mesh for the density of states): 14 s on 16 vCPUs (AMD EPYC).", "r²SCAN+SOC single point with density of states (8 atoms, 135 k-points, 1,080-point k-mesh for the density of states): 30 s on 16 vCPUs (AMD EPYC).", "Together these used 41 vCPU-minutes."]}}